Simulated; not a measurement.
{"title": "HF breaking the Si–O back bond of (*CH₂)₂(*O)SiF, on α-cristobalite SiO₂(101) with 4.9 single silanols per nm²", "sort": "cleavage of a back bond", "process": "chemical etching, by neutral molecules or atoms in a vacuum, with no ions, light or solvent", "equation": "(*CH₂)₂(*O)SiF + HF(g) → (*CH₂)₂SiF₂ + *OH", "notation": "A star marks an atom that is bound to the rest of the solid, a dot a dangling bond, and (g) one molecule or atom in the gas.", "surface": "α-cristobalite SiO₂(101) with 4.9 single silanols per nm². CH₂ took the place of two of the O atoms that bind the reacting atom to the solid. On the reacting Si atom, F took the place of OH.", "molecules": ["HF, hydrogen fluoride"], "series": [{"series": "A molecule breaks one of a surface atom's bonds (the proton's relay: none; the surface: α-cristobalite SiO₂(101) with 4.9 single silanols per nm²; the site: 1; the bond: to *O (a back bond); the atom's end groups: F; the atom's bonds to the solid: 3; the atom's replaced neighbours: 2 CH₂)", "what_changes": "the etchant", "here": "HF"}, {"series": "A molecule breaks one of a surface atom's bonds (the etchant: HF; the surface: α-cristobalite SiO₂(101) with 4.9 single silanols per nm²; the site: 1; the bond: to *O (a back bond); the atom's end groups: F; the atom's bonds to the solid: 3; the atom's replaced neighbours: 2 CH₂)", "what_changes": "the proton's relay", "here": "none"}, {"series": "A molecule breaks one of a surface atom's bonds (the etchant: HF; the proton's relay: none; the surface: α-cristobalite SiO₂(101) with 4.9 single silanols per nm²; the site: 1; the atom's end groups: F; the atom's bonds to the solid: 3; the atom's replaced neighbours: 2 CH₂; the kind of bond: one to the solid)", "what_changes": "the bond", "here": "to *O (a back bond)"}, {"series": "A molecule breaks one of a surface atom's bonds (the etchant: HF; the proton's relay: none; the surface: α-cristobalite SiO₂(101) with 4.9 single silanols per nm²; the site: 1; the atom's end groups: F; the atom's bonds to the solid: 3; the kind of bond: one to the solid)", "what_changes": "the atom's replaced neighbours, and where an atom has unlike bonds the one that breaks", "here": "2 CH₂, bond to *O (a back bond)"}], "method": {"slab": "The slab was cut from the bulk crystal, with two sheets of tetrahedra. Its lowest layers are held at the bulk's places, and their cut bonds are capped with H. Its top was annealed with the learned potential PET-MAD-S 1.6, and r²SCAN+rVV10 then chose among several forms. For this record DFT relaxed all but the 40 held atoms of the slab's 115 (Si₃₂C₂H₁₉O₆₁F), in a periodic cell of 12.86 by 12.86 Å at 99° (1.63 nm²) that is 22.5 Å high. The cell's sides and the held atoms' places were set beforehand, with our DFT code, another plane-wave PAW code.", "dft": "Plane-wave PAW DFT in VASP 6.6.1, with a cutoff of 500 eV, the Γ point alone, Gaussian smearing of 0.01 eV and a dipole correction. Each gas is one molecule in a box, at the same cutoff. The PAW datasets are VASP's C_GW_new, F_GW_new, H_GW, O_GW_new and Si, whose projectors are applied in real space on slabs. Structures were converged on r²SCAN+rVV10's own forces, to 0.03 eV/Å unless a doubt says otherwise, by our optimiser, in which a learned potential only chooses the next point. Each energy is then a single point from a fresh start, with its total moment held at a whole number. Where a closed shell on a slab had orbitals that polarise easily, or a narrow gap, a start with opposed moments was tried too, and a triplet if that won, if the gap was narrow or, in r²SCAN+rVV10, if one atom had filled and empty levels close together. A molecule with a small gap was tried at other total moments. Other methods began from r²SCAN+rVV10's moments, and on a slab kept an open shell's total. The lowest state is given, and that search can miss a lower one. The values in HSE06-D3(BJ), rev-vdW-DF2 and RPBE are such single points on r²SCAN+rVV10's structures, and not those methods' own minima or saddles. RPBE has no dispersion term, so can put a state that dispersion binds, as it does a large adsorbed molecule, far too high. The values on a finer k-mesh are single points on the same structures. Short launches in RPBE start each run, seed its spins, and print the charges of r²SCAN+rVV10's orbitals, which they then hold still. Their energies and forces, of which VASP can warn, aren't used. HSE06's exact exchange is on VASP's coarser grid (PRECFOCK = Fast), which by an estimate puts about 1% of such cases off by 0.02 to 0.05 eV, or over 10% of a small value.", "search": "Paths were searched with the potential PET-MAD (PET-MAD-S 1.6, learned from r²SCAN without spin), with D3(BJ) added. From 1 choice of reacting atoms it relaxed 177 poses with the bonds half made, tried to climb from 6 of them to saddles, and drove the bonds from 16 other starts, and found 16 paths, repeats included. 3 of the lowest paths were then tried in DFT. The record gives one that runs downhill from the gas if there is one, and otherwise the lowest, preferring those without side reactions. Each saddle has a negative curvature in DFT, and was followed down on both sides. A lower path, or another reaction altogether, may exist. Any barrier between the gas and the path's start wasn't searched for in DFT. Beside those counts, a second search from 21 new starts, with another learned potential, offered DFT one further path. The lowest product was also sought by a second search, from new starts.", "clusters": "A value “on a cluster” is the slab's in HSE06-D3(BJ), plus the named method's less HSE06-D3(BJ)'s on C2H10F2OSi2, which is cut from each structure around the reacting atoms, with H on its 5 cut bonds. A gas is its own cluster. Those runs are PySCF's, all-electron and scalar-relativistic (X2C), with density fitting and no counterpoise correction. The functionals are in x2c-TZVPPall with added diffuse functions, and the VV10 and rVV10 terms are evaluated on densities that were converged without them. CCSD(T) is on restricted Hartree–Fock orbitals in x2c-TZVPPall, with a frozen core, and without the empty natural orbitals that MP2 and HSE06 hardly fill. MP2 adds those orbitals and the step to x2c-QZVPPall with diffuse functions, without extrapolating. Whatever the cluster leaves out, such as most of a molecule's binding by dispersion, stays the hybrid's. As a test of the cut, the change from r²SCAN+rVV10 to HSE06-D3(BJ) in the barrier differs by 0.01 eV between cluster and slab, or 1% of that value. In six steps of deposition, ωB97M-V's values on a cluster lay a mean 0.07 eV (6%) from its values on the whole slab in our DFT code, mostly binding more, and 0.19 eV (25%) for one adsorption.", "zero_point_terms": "They are harmonic, from the vibrations of 12 atoms at and around the reacting bonds, with all the others held. DFT's are from central differences of 0.03 Å, which soften the turning of an X–H, so that a free H₂'s or HF's reads up to about 200i cm⁻¹. "}, "known_errors": ["Where 17 saddles from the same search were set against experiments, mostly for small molecules on silicon and metals, r²SCAN+rVV10's energy from the gas was off by 0.38 eV on average (70% of their mean size), and too low in 16. Against seven measured activation energies of eliminations from silanes, halodisilanes and germanes in the gas, r²SCAN+rVV10 with zero-point terms was off by 0.18 eV on average (8%), and missed our mark on the changes between like reactions (0.28 eV off, or about 100% of their mean size). On those molecules ωB97M-V (7%) and CCSD(T) (5%) met our marks. The highest step of one atom's removal didn't predict the measured activation energies of eight whole etches of Si and SiO₂, and missed our mark. Three of those, all by halogens or their atoms, had a stage for which no path to a stable product was found, and the other five were off by 0.8 eV on average (about 80%). These checks, and any counts of repeated searches, are from calculations in our DFT code, another code. The quickest 26 of 28 steps that were searched afresh in both codes had the same sort of outcome, though in one a search found only a part of the path. Their r²SCAN+rVV10 barriers and other energies differed by a mean 0.018 eV (under 2%), and by at most 0.05 eV but for two reaction energies (0.13 and 0.28 eV), whose searches probably found different products. The other 2 weren't compared.", "In a random 44 steps with a whole barrier, a harder search from another seed moved that by a mean 0.04 eV (3%), and lowered no highest saddle by over 0.05 eV, but in two it found only a barrier 0.3 or 0.5 eV (5 or 48%) higher. Of eight with a partial or stray path, it lowered one by 1.05 eV (75% of those barriers' mean). Of 11 with no barrier, it gave a saddle in one. ", "Energies are electronic ones, extrapolated to no smearing, with no zero-point, thermal or entropy terms and no spin–orbit coupling. They hold for this slab and coverage, and the slab's size wasn't varied for this case."], "reacting_bonds": {"mechanism_searched": "The reacting Si atom gains F, and the O atom from which it parts gains H.", "site_and_mechanism": "directly", "bonds_to_form": ["Si81–F116", "O57–H117"], "bonds_to_break": ["F116–H117", "Si81–O57"]}, "outcome": "One saddle was found on the path.", "values": [{"quantity": "barrier", "definition": "The energy of the saddle less that of the adsorbed complex. The path itself starts 0.13 eV above the latter, and no barrier between those two was calculated.", "eV": {"r²SCAN+rVV10": 1.74, "CCSD(T) on a cluster": 1.97, "HSE06-D3(BJ)": 1.86, "rev-vdW-DF2": 1.73, "RPBE": 1.99, "ωB97M-V on a cluster": 1.85, "r²SCAN+rVV10 on a finer k-mesh": 1.74}, "agreement": "The slab's 3 methods with dispersion span 0.13 eV, or 7% of r²SCAN+rVV10's value.", "zero_point_term_to_add_eV": {"r²SCAN+rVV10": -0.03}}, {"quantity": "saddle's energy from the gas", "definition": "The energy of the saddle less that of the reactants apart. It's negative where the saddle lies below the gas's level.", "eV": {"r²SCAN+rVV10": 1.04, "CCSD(T) on a cluster": 1.36, "HSE06-D3(BJ)": 1.23, "rev-vdW-DF2": 1.09, "RPBE": 1.63, "ωB97M-V on a cluster": 1.22, "r²SCAN+rVV10 on a finer k-mesh": 1.04}, "agreement": "The slab's 3 methods with dispersion agree on the sign, and span 0.19 eV, or 18% of r²SCAN+rVV10's value. RPBE, without dispersion, has the same sign as r²SCAN+rVV10.", "zero_point_term_to_add_eV": {"r²SCAN+rVV10": 0.04}}, {"quantity": "reverse barrier", "definition": "The energy of the saddle less that of the path's end.", "eV": {"r²SCAN+rVV10": 1.22, "CCSD(T) on a cluster": 1.4, "HSE06-D3(BJ)": 1.28, "rev-vdW-DF2": 1.22, "RPBE": 1.43, "ωB97M-V on a cluster": 1.33, "r²SCAN+rVV10 on a finer k-mesh": 1.22}, "agreement": "The slab's 3 methods with dispersion span 0.06 eV, or 5% of r²SCAN+rVV10's value.", "zero_point_term_to_add_eV": {"r²SCAN+rVV10": -0.05}}, {"quantity": "adsorption energy", "definition": "The energy of the adsorbed complex less that of the reactants apart. It's negative where the gas binds, before it reacts. Only places near the reacting sites were searched.", "eV": {"r²SCAN+rVV10": -0.7, "CCSD(T) on a cluster": -0.61, "HSE06-D3(BJ)": -0.63, "rev-vdW-DF2": -0.64, "RPBE": -0.36, "ωB97M-V on a cluster": -0.63, "r²SCAN+rVV10 on a finer k-mesh": -0.7}, "agreement": "The slab's 3 methods with dispersion agree on the sign, and span 0.07 eV, or 10% of r²SCAN+rVV10's value. RPBE, without dispersion, has the same sign as r²SCAN+rVV10.", "zero_point_term_to_add_eV": {"r²SCAN+rVV10": 0.08}}, {"quantity": "reaction energy", "definition": "The energy of the path's end less that of the reactants apart. It's negative where the step releases energy. The product is the minimum in which this path ends, and may not be the lowest.", "eV": {"r²SCAN+rVV10": -0.18, "CCSD(T) on a cluster": -0.05, "HSE06-D3(BJ)": -0.04, "rev-vdW-DF2": -0.12, "RPBE": 0.2, "ωB97M-V on a cluster": -0.11, "r²SCAN+rVV10 on a finer k-mesh": -0.18}, "agreement": "The slab's 3 methods with dispersion agree on the sign, and span 0.14 eV, or 78% of r²SCAN+rVV10's value. RPBE, without dispersion, has the opposite sign to r²SCAN+rVV10.", "zero_point_term_to_add_eV": {"r²SCAN+rVV10": 0.1}}], "rate_constants": {"about": "log₁₀ of rates in s⁻¹ over one saddle at one site, by harmonic transition-state theory. Each takes its method's energies, and r²SCAN+rVV10's quantum vibrations of the atoms that the zero-point terms cover, with those under 50 cm⁻¹ raised to that. The spread is that of the methods with dispersion. It isn't the whole error, since tunnelling, other paths, anharmonic motion and the other atoms' entropy are left out. None is given where a barrier is too low for the theory, or from a molecule that the method binds by under 3kT. They haven't been checked against measurements, and aren't rates of growth or etching.", "tables": [{"of": "From the gas over the saddle. It's for a free site and an ideal gas at 1 Torr, and holds while adsorbed molecules mostly desorb again. None is given where they would mostly fill the site.", "rates": [{"celsius": 25, "log10_per_second": {"r²SCAN+rVV10": null, "CCSD(T) on a cluster": -20.9, "HSE06-D3(BJ)": -18.8, "rev-vdW-DF2": null, "RPBE": -25.5, "ωB97M-V on a cluster": -18.6}}, {"celsius": 250, "log10_per_second": {"r²SCAN+rVV10": -7.8, "CCSD(T) on a cluster": -10.9, "HSE06-D3(BJ)": -9.7, "rev-vdW-DF2": -8.4, "RPBE": -13.6, "ωB97M-V on a cluster": -9.6}, "spread_in_decades": 3.1}, {"celsius": 600, "log10_per_second": {"r²SCAN+rVV10": -3.7, "CCSD(T) on a cluster": -5.6, "HSE06-D3(BJ)": -4.9, "rev-vdW-DF2": -4.0, "RPBE": -7.2, "ωB97M-V on a cluster": -4.8}, "spread_in_decades": 1.9}]}, {"of": "From the adsorbed complex over the saddle. The molecule can desorb instead, so this doesn't rank gases by how readily they react.", "rates": [{"celsius": 25, "log10_per_second": {"r²SCAN+rVV10": -16.6, "CCSD(T) on a cluster": -20.5, "HSE06-D3(BJ)": -18.7, "rev-vdW-DF2": -16.4, "RPBE": -20.9, "ωB97M-V on a cluster": -18.4}, "spread_in_decades": 4.1}, {"celsius": 250, "log10_per_second": {"r²SCAN+rVV10": -4.2, "CCSD(T) on a cluster": -6.5, "HSE06-D3(BJ)": -5.4, "rev-vdW-DF2": -4.2, "RPBE": -6.7, "ωB97M-V on a cluster": -5.3}, "spread_in_decades": 2.3}, {"celsius": 600, "log10_per_second": {"r²SCAN+rVV10": 2.3, "CCSD(T) on a cluster": 0.9, "HSE06-D3(BJ)": 1.6, "rev-vdW-DF2": 2.3, "RPBE": 0.8, "ωB97M-V on a cluster": 1.7}, "spread_in_decades": 1.4}]}, {"of": "Backwards from the path's end over the saddle.", "rates": [{"celsius": 25, "log10_per_second": {"r²SCAN+rVV10": -7.5, "CCSD(T) on a cluster": -10.5, "HSE06-D3(BJ)": -8.4, "rev-vdW-DF2": -7.4, "RPBE": -10.9, "ωB97M-V on a cluster": -9.3}, "spread_in_decades": 3.1}, {"celsius": 250, "log10_per_second": {"r²SCAN+rVV10": 1.0, "CCSD(T) on a cluster": -0.8, "HSE06-D3(BJ)": 0.5, "rev-vdW-DF2": 1.0, "RPBE": -1.0, "ωB97M-V on a cluster": -0.1}, "spread_in_decades": 1.8}, {"celsius": 600, "log10_per_second": {"r²SCAN+rVV10": 5.5, "CCSD(T) on a cluster": 4.4, "HSE06-D3(BJ)": 5.2, "rev-vdW-DF2": 5.5, "RPBE": 4.3, "ωB97M-V on a cluster": 4.8}, "spread_in_decades": 1.1}]}]}, "notes": ["A separate search over sites and conformers found no product of this equation alone that lies more than 0.05 eV below this path's."], "states": {"about": "All of these are r²SCAN+rVV10's, unless a key names another method. An atom's number is its place in the cell, and a bonded neighbour is any atom within about 1.3 times the sum of the covalent radii, which at a saddle can be a mere contact. Energies count from the surface before the step, with any arriving gas far away. An imaginary wavenumber is from DFT's curvature along a direction that the optimiser's model gave, so its size is roughly a lower limit. Stiff vibrations are the harmonic ones above 1300 cm⁻¹, of the atoms around the reacting bonds alone. A slab's gap and edges are those of the whole thin slab at its k-points, surface states and underside included, so they aren't the material's own. Where a molecule has no bound empty level, its LUMO is a state of its box. The dipole is the whole cell's, and is positive where its positive end is on top. Bader's charges are from VASP's smooth valence density, in basins that critic2 found, and in tests lay up to 0.23 e from those of our DFT code (about 6% of Si's, and 10% of H's). ", "in_order": [{"state": "the surface before the step", "is": "a minimum", "lengths_Å": {"Si81–O57": 1.63}, "stiff_vibrations_per_cm": [1368, 1382, 3019, 3025, 3078, 3079], "bonded_neighbours_Å": {"O57": "Si53 1.61, Si81 1.63", "Si81": "F115 1.60, O57 1.63, C78 1.83, C85 1.84"}, "bader_charges_e": {"O57": -1.63, "Si81": 3.04}, "gap_eV": {"r²SCAN+rVV10": 6.29, "HSE06-D3(BJ)": 7.11}, "band_edges_from_the_vacuum_eV": {"r²SCAN+rVV10": {"highest_filled": -7.67, "lowest_empty": -1.38}, "HSE06-D3(BJ)": {"highest_filled": -8.38, "lowest_empty": -1.28}}, "dipole_e_Å": 0.11, "angles_deg": {"Si81–O57–Si53": 134}}, {"state": "the arriving gas", "is": "a molecule of HF", "lengths_Å": {"F116–H117": 0.92}, "stiff_vibrations_per_cm": [4055], "bonded_neighbours_Å": {"F116": "H117 0.92", "H117": "F116 0.92"}, "bader_charges_e": {"F116": -0.77, "H117": 0.77}, "homo_lumo_gap_eV": {"r²SCAN+rVV10": 9.72, "HSE06-D3(BJ)": 10.73}}, {"state": "the adsorbed complex", "is": "a minimum off the path, the lowest that was found with the gas whole, which may lie at another site", "energy_eV": -0.7, "lengths_Å": {"F116–H117": 0.95, "H117–O97": 1.67, "F116–H102": 1.84}, "stiff_vibrations_per_cm": [1366, 1382, 3019, 3023, 3077, 3078, 3399], "bonded_neighbours_Å": {"O97": "H101 0.97, Si73 1.64", "H102": "O98 0.97", "F116": "H117 0.95", "H117": "F116 0.95"}, "bader_charges_e": {"O97": -1.48, "H102": 0.68, "F116": -0.79, "H117": 0.77, "sum over the atoms from the gas": -0.03}, "gap_eV": {"r²SCAN+rVV10": 6.32, "HSE06-D3(BJ)": 7.19}, "dipole_e_Å": -0.09}, {"state": "the path's start", "is": "a minimum", "energy_eV": -0.57, "lengths_Å": {"Si81–F116": 3.95, "O57–H117": 3.56, "F116–H117": 0.95, "Si81–O57": 1.62}}, {"state": "the saddle", "is": "a saddle", "energy_eV": 1.04, "lengths_Å": {"Si81–F116": 2.08, "O57–H117": 1.06, "F116–H117": 1.37, "Si81–O57": 1.8}, "angles_deg": {"H117–F116–Si81": 69, "O57–Si81–F116": 69, "F116–H117–O57": 132, "Si81–O57–H117": 88}, "imaginary_wavenumber_per_cm": 308, "stiff_vibrations_per_cm": [1379, 1383, 2396, 3006, 3007, 3065, 3066], "bonded_neighbours_Å": {"O57": "H117 1.06, Si53 1.69, Si81 1.80", "Si81": "F115 1.61, F116 2.08, O57 1.80, C78 1.84, C85 1.85", "F116": "Si81 2.08", "H117": "O57 1.06"}, "bader_charges_e": {"O57": -1.57, "Si81": 3.03, "F116": -0.81, "H117": 0.7, "sum over the atoms from the gas": -0.11}, "gap_eV": {"r²SCAN+rVV10": 6.36, "HSE06-D3(BJ)": 7.25}, "dipole_e_Å": -0.23}, {"state": "the path's end", "is": "a minimum", "energy_eV": -0.18, "lengths_Å": {"Si81–F116": 1.61, "O57–H117": 0.97, "F116–H117": 3.39, "Si81–O57": 2.6}, "stiff_vibrations_per_cm": [1377, 1389, 2994, 3003, 3049, 3076, 3704], "bonded_neighbours_Å": {"O57": "H117 0.97, Si53 1.64", "Si81": "F115 1.61, F116 1.61, C78 1.84, C85 1.84", "F116": "Si81 1.61", "H117": "O57 0.97"}, "bader_charges_e": {"O57": -1.47, "Si81": 3.04, "F116": -0.86, "H117": 0.67, "sum over the atoms from the gas": -0.19}, "gap_eV": {"r²SCAN+rVV10": 6.52, "HSE06-D3(BJ)": 7.42}, "dipole_e_Å": -0.19}]}, "structures": {"about": "Positions in Å of the reacting groups and the atoms that hold them, with the vacuum along +z. The minima and saddles are r²SCAN+rVV10's. The slab is periodic in its plane, so two bonded atoms may be printed a cell apart.", "the path's start": "Si53 6.30 9.86 11.31; O57 5.25 11.04 11.68; C78 3.75 13.31 12.63; Si81 5.16 12.16 12.85; C85 6.69 13.10 13.19; F115 4.84 11.32 14.22; F116 3.27 9.60 15.20; H117 3.85 10.27 14.86", "the saddle": "Si53 6.43 9.75 11.33; O57 5.33 10.91 11.86; C78 3.86 13.27 12.73; Si81 5.20 12.11 13.21; C85 6.84 12.96 13.13; F115 5.31 11.69 14.75; F116 3.74 10.63 13.38; H117 4.43 10.48 12.21", "the path's end": "Si53 6.27 9.99 11.26; O57 5.32 11.32 11.37; C78 3.74 13.49 12.70; Si81 5.02 12.56 13.63; C85 6.76 13.03 13.25; F115 4.79 13.07 15.14; F116 4.79 10.98 13.85; H117 5.51 11.98 10.69"}, "run_times": ["relaxations with the learned potential PET-MAD and D3(BJ) (115 atoms): 46 s on 8 vCPUs (Intel Xeon).", "search for the lowest product with the learned potential PET-MAD and D3(BJ) (117 atoms): 623 s on 16 vCPUs (AMD EPYC).", "search for the step's paths with the learned potential PET-MAD and D3(BJ) (117 atoms): 2,819 s on 16 vCPUs (AMD EPYC).", "starts for a second search with the learned potential PET-MAD and D3(BJ) (117 atoms): 221 s on 8 vCPUs (Intel Xeon).", "searches for saddles and their ends with a learned potential, and not DFT (117 atoms): 32 s on one shared H100.", "single points on a second search's paths with the learned potential PET-MAD and D3(BJ) (117 atoms): 64 s on 4 vCPUs (AMD EPYC).", "first guesses at the step's saddles with the learned potential PET-MAD and D3(BJ) (117 atoms): 297 s on 16 vCPUs (Intel Xeon).", "relaxations with a learned potential, and not DFT (117 atoms): 64 s on one shared H100.", "checks of the proposed structures with the learned potential PET-MAD and D3(BJ) (117 atoms): 43 s on 8 vCPUs (AMD EPYC).", "single points of a molecule or a capped cluster in HSE06-D3(BJ), ωB97M-V, r²SCAN+rVV10, in a triple-zeta basis, in PySCF, 5 runs (2 to 17 atoms): 10 to 98 s each on 8 vCPUs (AMD EPYC).", "CCSD(T) of a molecule or a capped cluster in a triple-zeta basis, with MP2 in a quadruple-zeta one, in PySCF, 2 runs (2 to 15 atoms): 10 to 138 s each on 8 vCPUs (AMD EPYC).", "CCSD(T) of a molecule or a capped cluster in a triple-zeta basis, with MP2 in a quadruple-zeta one, in PySCF, 3 runs (17 atoms): 243 to 299 s each on 16 vCPUs (AMD EPYC, Intel Xeon)."]}